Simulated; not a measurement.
{"formula": "Cs3NaPu2Cl9", "space_group": "P-3m1", "property": "magnetic ordering temperature, exchange couplings and magnons", "method": {"name": "r²SCAN linear response, with a classical Monte Carlo", "program": "The DFT code and UppASD 6.0.2", "known_error": "Our tests had too few crystals with such spins to give its error, but a weak ferromagnet's temperature can be over ten times too high."}, "notes": ["These values belong to the calculated collinear order, which may well not be the real one, and another order would have others.", "The spins are turned slightly, with all the electrons free to relax, and the energy is mapped on E = −Σ J e·e over pairs of unit vectors, so a positive J favours parallel spins.", "The response is on a k-mesh of 108 points, with 312 empty bands and a smearing of 0.1 eV.", "The response leaves out the U with which the crystal was relaxed.", "The Curie–Weiss temperature is much rougher than an ordering temperature, and can have the wrong sign where couplings compete.", "The remaining notes are on the crystal's structure and ground state.", "In our tests, r²SCAN+U put plutonium's dihalides, Pu₂Cl₅ and Pu₂Br₅ 40 to 110 meV per atom below mixtures of the metal and the trihalide. That is doubtful, since a study of the phase diagram of Pu and PuCl₃ found no lower chloride (Los Alamos report LADC-5728).", "The ground state's moments on plutonium are the spins alone, without the orbital moments that spin–orbit coupling brings. The real moments on plutonium, and their order, may be quite different, and in many such metals they vanish.", "r²SCAN+U can choose the wrong magnetic order, or give one to a crystal that really has none."], "caution": "Some of these results are doubtful; see the notes after them.", "values": {"neel_temperature_K": null}, "structure": {"cell": {"a": 7.8, "c": 9.594}, "sites": [["Cs", "1a", 0, 0, 0], ["Cs", "2d", "1/3", "2/3", 0.3482], ["Na", "1b", 0, 0, 0.5], ["Pu", "2d", "1/3", "2/3", 0.8229], ["Cl", "3e", 0.5, 0, 0], ["Cl", "6i", 0.1644, 0.8356, 0.6674]], "relaxed_in": "r²SCAN+U (U = 1 eV on Pu)", "starting_structure": "a calculated one from the Alexandria database"}, "ground_state": {"method": "r²SCAN+U", "program": "dft", "energy_above_hull_meV_per_atom": 0, "magnetic_order": "antiferromagnetic", "kind_of_order_is_decided_in_this_method": false}, "notes_on_the_results": {"notes": ["Because of the f moments of Pu, none of the figures below is given as a value.", "An oxide or a halide without a gap is often a false metal, whose couplings can be far from the real crystal's.", "In this calculation it is a metal. Its spins are Pu 5.51 μB, with what they induce around them. Spin–orbit coupling is left out, and the functional describes the f moments of Pu badly, so what follows may be far from the truth.", "The chief couplings in meV, each with the first atom's number of such neighbours and how their spins lie: Pu–Pu +10.0 (2 at 5.64 Å, parallel), +0.1 (1 at 5.64 Å, opposed), +0.14 (1 at 7.66 Å, parallel), +0.04 (2 at 7.66 Å, opposed), +0.11 (2 at 7.80 Å, parallel), +0.04 (4 at 7.80 Å, opposed).", "All of one atom's couplings add up to: Pu +20.1 meV. In such a sum each counts as positive where it favours this order. The model fades them out between 7 and 14 Å, and each sum is of the faded ones, though the chief couplings are given whole. Pairs that the crystal's symmetry relates have different couplings in this order, which no Heisenberg model on a rigid lattice would give. One cause may be that the order strains the cell, so that the pairs' lengths differ from those listed by up to 0.03 Å. The couplings are therefore averaged, and then add up to: Pu +6.52 meV. In the model, parallel spins lie 7.1 meV per spin below this order, with the structure held.", "Cooled in UppASD, the model ends in another collinear order, 7.1 meV per spin below this order. That gain is 68.5% of the cooled state's energy. In that state the Pu–Pu pairs at 5.64 Å that are opposed in this order have a mean cosine of +1.00, and the Pu–Pu pairs at 7.80 Å that are opposed in this order have a mean cosine of +1.00. That is for the averaged couplings. With those that were calculated, a small turn lowers this order's energy.", "In a classical Monte Carlo (UppASD) the cooled state orders at 37 K, against 80 K in mean field. That state isn't the collinear order that was calculated. Couplings from small turns may not hold so far from the calculated order, so they suggest only that turning some spins would lower it. In one direction its order has next to no stiffness, since its layers or chains are hardly coupled or since couplings cancel, and a lone layer or chain of such spins never quite orders. So the Monte Carlo's figure is only an estimate: the temperature at which the order spreads across the finite sample that was simulated, or across one of its layers. Whether and where the real crystal orders would depend on its anisotropy and on quantum fluctuations, which are left out. The Curie–Weiss temperature is +80 K.", "The remaining notes are on the crystal's structure and ground state.", "The lowest calculated mixture of competing phases rests on the fitted energy of Pu, with which that metal's compounds can be off by 1 eV for each of its atoms. Alloys and other metal-rich compounds of Pu are left out in r²SCAN+U, and one of them might lower the mixture.", "The magnetic order is undecided, since the lowest states are too close to rank with confidence.", "An order of the f orbitals strains the crystal by up to 0.4% and shifts atoms by up to 0.03 Å, which is averaged out in the structure that is given.", "The ground state's Fermi level lies about 0.2 eV above a gap of about 0.9 eV, with 2 electrons between them for every 30 atoms, and about 0.1 eV below a gap of about 0.6 eV, with 2 holes between them for every 30 atoms.", "The crystal comes out as a metal with its U, which suits insulators: a U favours moments, and an order of charges or orbitals that would open a gap can be missed."]}, "run_times": {"this_property": ["r²SCAN single point (30 atoms, 24 k-points, spin-polarised, light settings): 45 s on 16 vCPUs (Intel Xeon).", "r²SCAN single point with exchange couplings (30 atoms, 108 k-points, spin-polarised): 56 min on 32 vCPUs (Intel Xeon).", "UppASD, classical Heisenberg Monte Carlo temperature scan with the model's ground state (4 spins and 106 couplings per cell, supercells of some thousands of spins): 27 s on 16 vCPUs (Intel Xeon).", "Together these used 30 vCPU-hours."]}}